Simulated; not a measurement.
{"material": "amorphous Ti₀.₈Y₀.₂O₁.₉ on InGaP₂", "family": "amorphous insulators on silicon, germanium and other cubic channels", "design": {"channel": "InGaP2", "host": "Ti", "guest": "Y", "share": 0.2, "nitrogen": 0}, "what": "band alignment of amorphous Ti₀.₈Y₀.₂O₁.₉ and InGaP₂(001), as the mean of 10 stacks", "method": "A stack is periodic, with two abrupt interfaces on InGaP₂(001), and has no native oxide, interlayer or hydrogen. No fixed charge is added. Both of the channel's faces end in Ga and In. The insulator has just enough extra anions to take the electrons of the faces' cut bonds. The channel is an unstrained, ordered cell of eight atoms, and not a random alloy. The insulator was melted and quenched between the faces by the learned potential PET-MAD, with every mass set to 25 u, under restraints that keep the channel whole, its back bonds free of anions, the anions apart and the film unpolarised. Then r²SCAN relaxed it for up to about eight steps at one k-point, with the channel's inner planes held, and lined up the two sides by the potentials at their atoms. The insulator's edges are medians over 6 cells of the glass alone, which PET-MAD quenched and r²SCAN relaxed. They are from PBE0 with 1/ε∞ of exact exchange, in one snapshot of PET-MAD's zero-point and 300 K vibrations. The channel's edges are HSE06's at r²SCAN's lattice, with the valence edge raised as spin–orbit coupling raises r²SCAN's. The code is our DFT code, but for the channel's lattice and spin–orbit shift and the glass's ε∞, which are VASP's. VASP is version 6.6.1, in our patched build r9 for the channel, and our patched build r10 for the permittivity. Stacks and cells of the glass are tested by their structures, with limits of our own, and those that fail are left out of the means. A stack fails if no chain of bonds leads through its insulator, if it holds a molecule of N₂, or if it partly crystallised. A cell of the glass fails for either of the last two reasons, and also counts as partly crystallised if neighbouring cations' bond-order vectors q₆ overlap by over 0.5 on average. One with a bond between two anions is also run in r²SCAN on 2×2×2 k-points, and fails unless it has a gap of at least 0.5 eV there. Any that fail several tests are counted under only one. The method's own check against measurements was made without these tests. In 5 of the 6 cells of the glass that count, the conduction edge passes over a different number of empty levels in the snapshot than at rest, so its shift with the vibrations is partly a change of level. PET-MAD gives forces in two ways, as the gradient of its energy and by a quicker direct prediction, which needn't agree with it. The glass alone was quenched with the gradient. The stacks, and the glasses in the method's own check against measurements, were quenched with the direct forces. On average, the middles of the stacks' films are 90% as dense as the glass. The optical permittivity is from r²SCAN in VASP.", "check_against_measurements": {"summary": "This method failed its check, against internal photoemission from one group on 12 channels and photoemission from seven groups on silicon. Between channels, a change in the insulator's conduction edge over the channel's valence edge was 0.68 eV off (root mean square), where 0.5 was allowed and predicting no change gives 0.70. A change of insulator was 0.69 eV off for electrons, against 0.64, and 0.87 for holes, against 0.92. Without silica, both were about twice as far off as predicting no change. Against internal photoemission, the conduction edges of insulators other than silica lay 0.5 eV too low on silicon, on average, and 0.5 eV too high on germanium. Barriers for holes were 0.7 eV too high on average, and Al₂O₃'s and HfO₂'s on silicon 0.9 to 2.3 eV too high. Nine of the alloy channels weren't compared, SiGe among them. The channel's gap, which the barrier for electrons subtracts, is unchecked, as are the density, the permittivity and the bonds.", "properties": {}}, "caveats": ["The potential feels no long-range field, and it sets where the ions near the interface end up, and so the interface's dipole. Melting eight pairs again in r²SCAN moved their mean barriers by up to 0.7 eV, and the standard errors leave that out.", "A stack has a gap if r²SCAN gives it over 0.3 eV at its one k-point. The others are averaged in, and the mean is unsound if they are the majority.", "By our own rule, a cell is partly crystallised if its cations' strongest Bragg peak is over half a perfect crystal's. Glassy ones have 0.15 to 0.4 of it, and some lie between.", "The hybrid's gaps of these glasses can miss those of real films by about 2 eV either way. Silica's is 9.9 eV against a measured 8.9 (Afanas'ev and Stesmans, 2000)."], "percent_of_stacks_with_a_gap": 100.0, "channel_gap_ev": 1.741, "values": {"electron_barrier_ev": 0.705, "hole_barrier_ev": 2.309, "insulator_gap_ev": 4.755, "density_g_cm3": 3.843, "optical_permittivity": 4.634}, "standard_errors_of_sampling": {"electron_barrier_ev": 0.102, "hole_barrier_ev": 0.101, "insulator_gap_ev": 0.074, "density_g_cm3": 0.072, "optical_permittivity": 0.08}, "standard_deviation_between_stacks_ev": 0.288, "with_the_glass_edges_from": {"r2scan": {"electron_barrier_ev": 0.016, "hole_barrier_ev": 1.566}, "hse06": {"electron_barrier_ev": 0.551, "hole_barrier_ev": 2.228}, "dielectric_dependent_pbe0_at_rest": {"electron_barrier_ev": 0.782, "hole_barrier_ev": 2.453}}, "tests_of_the_structures": {"stacks": {"calculated": 10, "passed": 10}, "cells_of_the_glass": {"calculated": 6, "passed": 6}}, "definitions": "The barrier for holes is the channel's valence edge less the insulator's, and that for electrons is the insulator's conduction edge less the channel's. By our own rule, the glass's valence edge passes over one filled level for every 20 anions, which in oxides usually puts it 0.2 to 0.7 eV under the highest, and with nitrogen can put it further. Its conduction edge passes over up to as many empty levels that are spread over fewer than ten atoms.", "run_times": ["r²SCAN and HSE06 on the channel's crystal in our DFT code (8 atoms): 85 s on 16 vCPUs (Intel Xeon).", "melt and quench of the insulator on the channel with PET-MAD, 10 runs (245 atoms): 1,156 to 2,192 s each on 16 vCPUs (AMD EPYC).", "r²SCAN relaxation of the stack in our DFT code, 10 runs (245 atoms): 227 to 629 s each on 16 vCPUs (AMD EPYC, Intel Xeon).", "melt, quench and vibrations of the glass with PET-MAD, on its energy's gradient, 6 runs (116 atoms): 3,520 to 4,761 s each on 4 vCPUs (AMD EPYC).", "r²SCAN relaxation of the glass in our DFT code, 6 runs (116 atoms): 169 to 1,050 s each on 16 vCPUs (AMD EPYC, Intel Xeon).", "levels of the glass in our DFT code, once with HSE06 and twice with dielectric-dependent PBE0, 6 runs (116 atoms): 367 to 795 s each on 16 vCPUs (AMD EPYC, Intel Xeon)."]}